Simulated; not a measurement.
{"formula": "Tm2Te4SO14", "space_group": "P-1", "property": "effective masses", "method": {"name": "r²SCAN without spin–orbit coupling or phonons, as the bare bands' conductivity masses, averaged over each edge's carriers at 300 K", "program": "Our DFT code and BoltzTraP2 26.3.1"}, "notes": ["A carrier's mass is the harmonic mean over directions.", "The distance to the next band is the least at one k-point, among the states within 0.1 eV of the edge.", "Spin–orbit coupling on its heavy atoms can change the masses markedly.", "Real 4f levels, which are left out, can lie within the gap, and then take the place of a band edge.", "Coordinates of k are in the reciprocal axes of the conventional cell.", "The remaining notes are on the crystal's structure and ground state.", "Tm is calculated as trivalent, with its 4f electrons held in the core, so their moment and levels are left out. Its PAW file is pslibrary's, regenerated with an added f projector that was set by agreement with VASP.", "Tm's empty 4f level may really lie below the conduction band, and narrow the gap.", "The gap in r²SCAN is usually too narrow, unless a real 4f level lies inside it.", "The ground state's values with spin–orbit coupling are our DFT code's without it, plus the changes that VASP finds in r²SCAN, since our DFT code can't add it with our PAW files that hold 4f electrons in the core."], "caution": "Some of these results are doubtful; see the notes after them.", "structure": {"cell": {"a": 6.765, "b": 9.3, "c": 9.835, "alpha": 90.23, "beta": 72.81, "gamma": 89.02}, "sites": [["Tm", "2i", 0.1279, 0.1947, 0.4219], ["Tm", "2i", 0.25, 0.9804, 0.7181], ["Te", "2i", 0.1214, 0.2519, 0.0427], ["Te", "2i", 0.2679, 0.9003, 0.2136], ["Te", "2i", 0.4292, 0.6369, 0.8565], ["Te", "2i", 0.4445, 0.6964, 0.4589], ["S", "2i", 0.019, 0.4531, 0.7142], ["O", "2i", 0.0236, 0.9263, 0.3692], ["O", "2i", 0.0216, 0.3769, 0.5817], ["O", "2i", 0.0786, 0.4019, 0.2848], ["O", "2i", 0.0837, 0.1221, 0.1964], ["O", "2i", 0.0978, 0.6253, 0.1588], ["O", "2i", 0.1719, 0.1117, 0.9037], ["O", "2i", 0.2222, 0.8132, 0.5629], ["O", "2i", 0.2359, 0.4723, 0.7164], ["O", "2i", 0.2283, 0.7839, 0.8768], ["O", "2i", 0.3526, 0.1637, 0.5634], ["O", "2i", 0.398, 0.7357, 0.2774], ["O", "2i", 0.4102, 0.0309, 0.2939], ["O", "2i", 0.4224, 0.2524, 0.0426], ["O", "2i", 0.4305, 0.3194, 0.3317]], "relaxed_in": "r²SCAN", "starting_structure": "a measured one from the Crystallography Open Database"}, "values": {"electron_mass_mₑ": 2.6, "electron_masses_by_direction_mₑ": {"at 15° from [101]": 1.8, "at 12° from the normal to the ac plane": 2.3, "at 19° from the normal to the bc plane": 6.0}, "electron_density_of_states_mass_mₑ": 4.3, "effective_density_of_conduction_states_at_300_K_per_cm3": 2.2e+20, "conduction_bottom_at": "near k = (0.43, −0.21, 0.68)", "distance_to_the_next_conduction_band_eV": 0.14, "hole_mass_mₑ": 5.8, "hole_masses_by_direction_mₑ": {"at 20° from [1−11]": 3.7, "at 24° from [11−1]": 6.2, "at 18° from [011]": 12}, "hole_density_of_states_mass_mₑ": 6.3, "effective_density_of_valence_states_at_300_K_per_cm3": 4e+20, "valence_top_at": "near k = (−0.06, 0.35, 0.36)", "distance_to_the_next_valence_band_eV": 0.01}, "ground_state": {"method": "r²SCAN", "program": "our DFT code", "energy_above_hull_meV_per_atom": 0, "magnetic_order_without_4f_moments": "none"}, "notes_on_the_results": {"notes": ["HSE06 puts the valence top at zone-boundary point k = (0, 0.5, −0.5), so the holes' masses may differ from these."], "on_the_method": {"known_error": "We have no test on bands as narrow as its holes', whose masses depend strongly on the functional, and whose real carriers often hop as small polarons."}}, "run_times": {"this_property": ["Our DFT code, r²SCAN single point with band energies, 6 runs (42 atoms, 20 k-points): from 14 s (bands at 2 k-points) to 3.0 min (bands at 320 k-points) on 16 vCPUs (AMD EPYC), summing to 9.2 min.", "BoltzTraP2, band interpolation and Boltzmann transport (42 atoms, 11 bands, 558 irreducible k-points): 6 s on 4 vCPUs (AMD EPYC).", "Together these used 2.5 vCPU-hours."]}}